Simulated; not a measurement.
{"material": "amorphous Hf₂P₂O₉ on GaN", "family": "amorphous insulators on GaN and silicon carbide", "design": {"channel": "GaN", "host": "P", "guest": "Hf", "share": 0.5, "nitrogen": 0}, "what": "band alignment of amorphous Hf₂P₂O₉ on GaN(0001)", "method": "The line-up is the mean of 10 stacks in r²SCAN, and the insulator's edges are the median of 6 vibrating cells in dielectric-dependent PBE0. All were quenched with the learned potential PET-MAD. The channel's edges are HSE06's, with spin–orbit coupling. The code is our DFT code, but for the channel's lattice and spin–orbit shift and the permittivity, which are VASP's. The interfaces are abrupt, with no interlayer. A stack has a gap if r²SCAN gives it over 0.3 eV at its one k-point. The others are averaged in, and the barriers are unsound if they are the majority. The optical permittivity is from r²SCAN in VASP.", "check_against_measurements": {"summary": "Barriers for holes were compared with 18 photoemission values from three groups, mostly of simple oxides on GaN. A change of insulator within one group's values was 0.63 eV off, against 1.03 eV for predicting no change, but among the metal oxides alone it was hardly better than predicting no change. Barriers for electrons failed the same check (1.6 eV off, no better than no change), and oxynitrides, the interface's own dipole and the other properties are unchecked.", "properties": {"barrier for holes": {"bar": "missed, with an error in a change of 0.63 eV, where 0.5 was allowed and predicting no change gives 1.03", "least_change_taken_as_resolved": "0.65 eV"}}, "failed": {"barrier for electrons": "an error in a change of 1.63 eV, against a bar of 0.50 and 1.60 for predicting no change"}}, "known_limit": "Against 12 measured cases on GaN and SiC, ten of this method's conduction edges were within about 0.8 eV, as often high as low. MgO's was about 3 eV too low, and that of an oxide of Al and Ti 1.5 eV too high. So a change in the barrier for electrons between insulators was no better than predicting none.", "caveats": ["By our own rule, a cell is partly crystallised if its cations' strongest Bragg peak is over half a perfect crystal's. Glassy ones have 0.15 to 0.4 of it, and some lie between.", "The hybrid's gaps of these glasses can miss those of real films by about 2 eV either way. Silica's is 9.9 eV against a measured 8.9 (Afanas'ev and Stesmans, 2000), and MgO's barriers on GaN are 2.3 eV for holes and 0.1 for electrons, against a measured 1.2 and 2.8 (Supardan and colleagues, 2019)."], "against_photoemission": "This very pair wasn't compared. In the check's HfO₂ on GaN, the barrier for holes is 0.31 eV above the median of 2 series of measurements (whose values span 1.3 eV). This design may miss by another amount.", "percent_of_stacks_with_a_gap": 100.0, "channel_gap_ev": 3.154, "values": {"electron_barrier_ev": 3.417, "hole_barrier_ev": 1.748, "insulator_gap_ev": 8.319, "density_g_cm3": 4.495, "optical_permittivity": 2.609}, "standard_errors_of_sampling": {"electron_barrier_ev": 0.121, "hole_barrier_ev": 0.133, "insulator_gap_ev": 0.114, "density_g_cm3": 0.117, "optical_permittivity": 0.049}, "partly_crystallised_but_counted_with_the_rest": {"stacks": "0 of 10", "cells_of_the_glass": "0 of 6"}, "definitions": "The barrier for holes is the channel's valence edge less the insulator's, and that for electrons is the insulator's conduction edge less the channel's. By our own rule, the glass's valence edge passes over one filled level for every 20 anions, which in oxides usually puts it 0.2 to 0.7 eV under the highest, and with nitrogen can put it further. Its conduction edge passes over up to as many empty levels that are spread over fewer than ten atoms.", "run_times": ["r²SCAN and HSE06 on the channel's crystal in our DFT code (4 atoms): 11 s on 16 vCPUs (Intel Xeon).", "melt, quench and vibrations of the glass with PET-MAD, 6 runs (104 atoms): 1,494 to 1,848 s each on 4 vCPUs (AMD EPYC).", "r²SCAN relaxation of the glass in our DFT code, 6 runs (104 atoms): 165 to 645 s each on 16 vCPUs (AMD EPYC, Intel Xeon).", "levels of the glass in our DFT code, once with HSE06 and twice with dielectric-dependent PBE0, 6 runs (104 atoms): 415 to 674 s each on 16 vCPUs (AMD EPYC, Intel Xeon).", "melt and quench of the insulator on the channel with PET-MAD, 10 runs (281 atoms): 1,276 to 2,698 s each on 16 vCPUs (AMD EPYC).", "r²SCAN relaxation of the stack in our DFT code, 10 runs (371 atoms): 486 to 1,045 s each on 16 vCPUs (AMD EPYC, Intel Xeon)."]}